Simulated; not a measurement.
{"formula": "Rb2Hg3Te4", "space_group": "Pbcn", "property": "core-level binding energy in X-ray photoemission", "of": {"line": "Te 3d5/2"}, "method": {"name": "HSE06 without the valence electrons' spin–orbit coupling, with a core electron taken out of one atom in a supercell of 72 atoms, and the valence electrons relaxed (ΔSCF)", "program": "dft", "known_error": "In our tests without moments, this calculation in HSE06 put 15 measured lines of elements past Ti too low by 0.4 to 2.8 eV, so only differences between one element's crystals should be set against measurements."}, "notes": ["The hole leaves the supercell charged. The DFT code adds 0.20 eV for its periodic images, with the electrons' permittivity of 6.5 to 8.6 that it gives in r²SCAN.", "Counted from the valence band's top, an energy tells as much of that top as of the atom's charge, and a spectrum that is counted from the Fermi level would lie higher.", "If the valence band's top is mainly of the p states of Te, spin–orbit coupling would raise it, and the energy with it, by tenths of an eV.", "The sites of Te are numbered as the structure lists them, and a value without a site is the mean over its atoms.", "The energies are the calculation's own, with no measured line to set their scale. In the supercell, the DFT code's search for a lower state of the electrons was off. Satellites, vibrations and surfaces are left out.", "The remaining notes are on the crystal's structure and ground state.", "The gap in r²SCAN+rVV10 is typically 20 to 30% too narrow, by our tests.", "With spin–orbit coupling a gap in r²SCAN+rVV10 is usually too narrow, so it needn't be nearer the real one than the gap without."], "caution": "The crystal's structure or ground state is in some doubt; see the notes after the results.", "values": {"binding_energy_from_the_valence_band_top_eV": 568.61, "binding_energy_from_the_valence_band_top_by_site_eV": {"Te1": 568.51, "Te2": 568.71}, "counted_from": "the valence band's top"}, "structure": {"cell": {"a": 12.15, "b": 7.313, "c": 14.435}, "sites": [["Rb", "8d", 0.1341, 0.1581, 0.0444], ["Hg", "4c", 0, 0.3958, 0.25], ["Hg", "8d", 0.1548, 0.1598, 0.7519], ["Te", "8d", 0.0762, 0.3602, 0.6085], ["Te", "8d", 0.1554, 0.1652, 0.3439]], "relaxed_in": "r²SCAN+rVV10", "starting_structure": "a calculated one from the Materials Project"}, "ground_state": {"method": "r²SCAN+rVV10", "program": "dft", "energy_above_hull_meV_per_atom": 0, "magnetic_order": "none"}, "notes_on_the_results": {"notes": ["The same calculation in plain r²SCAN gives a mean of 571.50 eV. Part of that difference is the core's own, and alike in all of the element's crystals.", "The remaining notes are on the crystal's structure and ground state.", "The ground state's band edges weren't searched for again with spin–orbit coupling, so its gap with that may be too wide."]}, "run_times": {"this_property": ["HSE06 single point (36 atoms, 8 k-points): 2.9 min on 16 vCPUs (Intel Xeon).", "r²SCAN DFPT permittivity and Born charges with their ground state (36 atoms, 16 k-points, 45-point k-mesh for the density and further k-points of its own for the field's response): 7.7 min on 16 vCPUs (Intel Xeon).", "pydefect, image-charge correction: 2 s on 4 vCPUs (AMD EPYC).", "HSE06 ΔSCF core-level binding energy from a ground state and a spin-polarised core-hole run, 2 runs (72 atoms, 4 k-points): 2.6 to 3.0 h each on 32 vCPUs (Intel Xeon).", "r²SCAN+rVV10 single point (36 atoms, 8 k-points): 50 s on 4 vCPUs (Intel Xeon).", "r²SCAN single point (36 atoms, 8 k-points): 46 s on 4 vCPUs (Intel Xeon).", "r²SCAN ΔSCF core-level binding energy from a ground state and a spin-polarised core-hole run, 2 runs (72 atoms, 4 k-points): 6.3 to 7.6 min each on 16 vCPUs (Intel Xeon).", "Together these used 185 vCPU-hours."]}}